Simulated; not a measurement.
{"formula": "La2AgAlS5", "space_group": "Cmc2_1", "property": "elastic stiffness", "method": {"name": "r²SCAN, from the stresses under strains of about 1% with the atoms relaxed, at 0 K", "program": "dft", "known_error": "In our tests of r²SCAN on semiconductors and insulators without moments, the bulk modulus was typically 6% from the measured one (167 crystals), and the shear modulus 4%, mostly too high (57)."}, "notes": ["The constants are the independent ones, in Voigt's notation, with x along a and y in the plane of a and b.", "The first three moduli are a polycrystal's, as Hill's means of Reuss's and Voigt's bounds, and they give the sound speeds and the Debye temperature. The hydrostatic bulk modulus is a single crystal's, in the limit of zero pressure. The minimum conductivity is Cahill's estimate of what vibrations alone would carry in the same solid fully disordered, at high temperature, and isn't the crystal's.", "An elastically stable crystal can still have unstable vibrations.", "The remaining notes are on the crystal's structure and ground state.", "r²SCAN puts Cu's and Ag's filled d levels too high, so such a compound's gap is typically 0.6 to 1.1 eV too narrow, and can close."], "values": {"bulk_modulus_GPa": 66.4, "shear_modulus_GPa": 28.9, "young_modulus_GPa": 75.8, "poisson_ratio": 0.31, "elastically_stable": true, "elastic_constants_GPa": {"C11": 147, "C12": 50.4, "C13": 49.7, "C22": 77.2, "C23": 48.8, "C33": 96.2, "C44": 21.1, "C55": 42.6, "C66": 32.7}, "density_g_per_cm3": 4.78, "hydrostatic_bulk_modulus_GPa": 64.2, "bulk_modulus_bounds_GPa": [64.2, 68.6], "shear_modulus_bounds_GPa": [27.2, 30.7], "universal_anisotropy_index": 0.72, "bulk_over_shear_modulus": 2.3, "young_moduli_along_x_y_z_GPa": [109, 47.2, 62.6], "linear_compressibilities_along_x_y_z_per_TPa": [2.27, 8.31, 5.01], "longitudinal_sound_speed_km_per_s": 4.68, "transverse_sound_speed_km_per_s": 2.46, "mean_sound_speed_km_per_s": 2.75, "debye_temperature_K": 292, "minimum_lattice_thermal_conductivity_W_per_m_K": 0.68}, "structure": {"cell": {"a": 3.964, "b": 17.473, "c": 11.483}, "sites": [["Ag", "4a", 0, 0.2247, 0], ["La", "4a", 0, 0.1217, 0.3403], ["La", "4a", 0, 0.1279, 0.7221], ["Al", "4a", 0, 0.4332, 0.5742], ["S", "4a", 0, 0.0417, 0.9756], ["S", "4a", 0, 0.293, 0.3481], ["S", "4a", 0, 0.3189, 0.6644], ["S", "4a", 0, 0.3673, 0.0259], ["S", "4a", 0, 0.4975, 0.7458]], "relaxed_in": "r²SCAN", "starting_structure": "a calculated one from the Alexandria database"}, "ground_state": {"method": "r²SCAN", "program": "dft", "energy_above_hull_meV_per_atom": 48, "magnetic_order": "none"}, "run_times": {"this_property": ["r²SCAN relaxation in a fixed cell for the elastic constants, 7 runs (18 atoms, 81 k-points): from 25 s (4 steps) to 50 s (5 steps) on 16 vCPUs (AMD EPYC), summing to 4.8 min."]}}